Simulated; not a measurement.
{"formula": "Ca2Al3", "space_group": "Fdd2", "property": "orbital make-up of the electronic states", "method": {"name": "r²SCAN, with Löwdin's projections of the states", "program": "our DFT code", "known_error": "In our tests on 61 crystals, our DFT code and VASP agreed within 0.05 eV on a centre and 1 point on a share nine times in ten, but another choice of orbitals often changes a share by 10 to 60% of itself, and typically moves a centre by 0.1 eV, or by 0.3 for an early metal's d and 0.7 for a metal's p."}, "notes": ["Our DFT code projects the states on free atoms' orbitals, made orthogonal by Löwdin's method, and our own script averages over energy, so counts and shares are approximate.", "A shell's centre is the mean energy of the middle 80% of its filled states, over all its element's atoms, and its marks are the means around their 10% and 90% points. Its count includes its share of the bonds, so a formally empty shell has one too.", "Energies are from the Fermi level, and states are counted down to −17 eV. A shell may have gaps between its marks, so its centre is a mean and needn't be a level. Weight in a distant band can pull a mark far out, and the centre too.", "Densities of states are of both spins, and are converged to about 5%, except beside narrow peaks and in dips. Those at the Fermi level are averaged over about 0.1 eV, so beside a steep edge they take in its tail.", "The rest of the states lies in shells that aren't named, such as most elements' outer s, or in no orbital, as between the atoms. Most metals' empty p shells aren't projected on, so their neighbours' counts and shares take in part of that weight.", "The empty d shell of Ca is projected on for the shares, and not for the counts.", "The d shell of Ca is wide enough to take in part of the neighbours' states, so its weight at the Fermi level can be too high."], "values": {"filled_shells": {"Al 3p": {"electrons_per_atom": 2.7, "centre_eV": -2.3, "lower_mark_eV": -5.8, "upper_mark_eV": -0.5}}, "states_at_the_fermi_level_per_eV_per_atom": 0.46, "mean_states_per_eV_per_atom_in_ranges_from_the_fermi_level": {"−1.5 to 0 eV": 0.54, "−0.3 to 0 eV": 0.45, "0 to 0.3 eV": 0.4, "0 to 1.5 eV": 0.55}, "shares_at_the_fermi_level_percent": {"Al 3p": 51, "Ca 3d": 36, "the rest": 13}, "states_at_the_fermi_level_per_eV_per_atom_of_its_element": {"Ca 3d": 0.41, "Al 3p": 0.4}}, "structure": {"cell": {"a": 10.094, "b": 15.92, "c": 6.091}, "sites": [["Ca", "16b", 0.0798, 0.2005, 0], ["Al", "8a", 0, 0, 0.2295], ["Al", "16b", 0.0765, 0.1243, 0.5061]], "relaxed_in": "r²SCAN", "starting_structure": "a calculated one from the Alexandria database"}, "ground_state": {"method": "r²SCAN", "program": "our DFT code", "energy_above_hull_meV_per_atom": 55, "magnetic_order": "none"}, "notes_on_the_results": {"notes": ["Within 1.5 eV of the Fermi level the density of states, per eV and atom and averaged over about 0.1 eV, is highest (0.76) at +1.05 eV. Within 1.5 eV of the Fermi level it is lowest (0.35) at +0.25 eV."]}, "run_times": {"this_property": ["Our DFT code, r²SCAN single point with density of states, 2 runs (10 atoms, 7×7×7 k-mesh, 13×13×13 k-mesh for the density of states): 41 to 51 s each on 16 vCPUs (AMD EPYC).", "Of these, the runs added for the analysis of the shells (methods run: r²SCAN) used 11 vCPU-minutes.", "Of these, the runs added for the analysis of the Fermi level (methods run: r²SCAN) used 14 vCPU-minutes.", "A calculation may also rest on runs that weren't added for it."]}}